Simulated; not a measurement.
{"formula": "Fe2Pd3Pt4", "space_group": "C2/m", "property": "plasma frequency and Fermi velocity", "method": {"name": "r²SCAN", "program": "The DFT code and BoltzTraP2 26.3.1", "known_error": "In our tests on 28 metals, its plasma frequencies missed the measured ones by 13% in the median and were mostly too high, most of all in the magnets Fe and FeSn, at 1.7 and 2.6 times the measured."}, "notes": ["The sums over the Fermi surface are at 300 K, without spin–orbit coupling. The plasma frequency is Drude's, unscreened. All electrons are taken to have one mean free path λ, which isn't calculated. Correlations that make electrons heavier are left out.", "These are the figures of the magnetic order that is given, and can change much with that order.", "The remaining notes are on the crystal's structure and ground state.", "r²SCAN puts the magnetic metals Cr, Fe and Co too low in energy beside many of their compounds, so one that has been made can seem unstable, most of all where that element is among its competing phases.", "r²SCAN can give a metal moments that are too large, or that the real one lacks, and can choose the wrong order."], "caution": "Some of these results are doubtful; see the notes after them.", "values": {"plasma_frequency_eV": 4.18, "rms_fermi_velocity_1e5_m_per_s": 3.71, "resistivity_times_mean_free_path_1e-16_ohm_m2": 13.0, "lowest_plasma_frequency_eV": 3.93, "highest_plasma_frequency_eV": 4.4, "resistivity_times_mean_free_path_along_best_axis_1e-16_ohm_m2": 12.3, "resistivity_times_mean_free_path_along_worst_axis_1e-16_ohm_m2": 14.0, "spin_polarisation_of_current_percent": 48}, "structure": {"cell": {"a": 8.628, "b": 3.905, "c": 8.206, "beta": 107.91}, "sites": [["Fe", "4i", 0.3326, 0, 0.7801], ["Pd", "2a", 0, 0, 0], ["Pd", "4i", 0.332, 0, 0.4482], ["Pt", "4i", 0.0031, 0, 0.6704], ["Pt", "4i", 0.3333, 0, 0.1105]], "relaxed_in": "r²SCAN", "starting_structure": "a calculated one from the Alexandria database"}, "ground_state": {"method": "r²SCAN", "program": "dft", "energy_above_hull_meV_per_atom": 16, "magnetic_order": "ferromagnetic"}, "notes_on_the_results": {"notes": ["The plasma frequency is 4.40 eV at 3° from [10−1], 4.20 along [101] and 3.93 along b, with a root mean square of 4.18.", "The resistivity times λ is 12.3 × 10⁻¹⁶ Ω m² at 8° from [10−1], 12.9 along b and 14.0 at 11° from [101], with a harmonic mean of 13.0.", "The mean plasma frequency is 3.60 eV for the majority spin and 2.12 eV for the minority spin, which add in squares. In these sums the two spins have 0.23 and 0.48 states per eV and atom, with root-mean-square velocities of 5.61 and 2.30 × 10⁵ m/s. With one relaxation time, the current's spin polarisation is 48%, in favour of the majority spin.", "A check of the slopes at some points suggests that the interpolation makes the plasma frequency about 3% too low."]}, "run_times": {"this_property": ["r²SCAN single point with band energies, 42 runs (9 atoms, 784 k-points, spin-polarised): from 32 s (bands at 164 k-points) to 50 s (bands at 320 k-points) on 16 vCPUs (AMD EPYC), summing to 27 min.", "BoltzTraP2, band interpolation and Boltzmann transport, 3 runs (9 atoms, 14 bands): from 17 s (447 irreducible k-points) to 30 s (1,214 irreducible k-points) on 4 vCPUs (AMD EPYC), summing to 65 s.", "BoltzTraP2, band interpolation and Boltzmann transport, 2 runs (9 atoms, 14 bands): 63 s (3,989 irreducible k-points) and 4.4 min (9,434 irreducible k-points) on 32 vCPUs (AMD EPYC).", "Together these used 10 vCPU-hours."]}}